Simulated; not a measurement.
{"formula": "La2Pt6Al", "space_group": "P-3m1", "property": "optical response and colour of a metal", "method": {"name": "r²SCAN", "program": "dft", "known_error": "In our tests on 21 metals, its reflectance near 633 nm missed the measured one by 4 percentage points in the median, but by 19 to 28 in copper, TiN and AuAl₂, and in an earlier test by 38 in VN."}, "notes": ["The spectrum is that of independent particles, without local fields or spin–orbit coupling. The free electrons' damping isn't calculated, but taken as 0.1 eV. The transitions between bands are smeared by 0.1 eV, and their lifetimes, which would smooth peaks and dips, are left out.", "A reflectance is a flat surface's at normal incidence, and the colour is that of its mirror reflection in daylight. They and ε are means over polarisations. The film is free-standing and has that mean ε, and the sunlight is AM1.5G. The sphere is far smaller than the wavelength, and a value for a range is a mean over photon energy.", "r²SCAN misplaces the f levels of La, so the transitions from or to them are unreliable.", "The lowest plasmon is taken as the first energy at which ε₁ rises through zero with an ε₂ under 2, or under 5 if that zero is sharp. The strongest peak of energy loss can lie far higher. Over 8 eV ε₁ often grazes zero, so the plasmon can be many eV wide, and another zero could have counted. Its energy hasn't been tested against measurement."], "values": {"unscreened_plasma_energy_of_free_electrons_eV": 3.71, "least_unscreened_plasma_energy_over_polarisations_eV": 3.53, "polarisation_of_plasmon_and_onset": "along c", "lowest_plasmon_eV": 11.83, "interband_onset_eV": null, "reflectance_percent": {"450 nm": 53, "550 nm": 55, "633 nm": 53, "650 nm": 53}, "permittivity_at_633_nm": {"ε1": 7.2, "ε2": 26}, "interband_ε2": {"0.5 eV": 29, "0.75 eV": 41, "1 eV": 26, "1.25 eV": 22, "1.5 eV": 23, "2 eV": 26, "3 eV": 16, "5 eV": 8.5}, "colour_CIELAB": {"L*": 79, "a*": -2, "b*": 1, "C*": 2}, "sunlight_absorbed_by_an_opaque_piece_percent": 45, "daylight_through_a_10_nm_film_percent": 18, "width_of_hyperbolic_range_eV": 0.0, "absorption_of_a_small_sphere_in_water_um2_per_um3": {"400 to 700 nm": 12, "700 to 1350 nm": 4.9}, "mean_interband_ε2_from_800_to_2500_nm": 29}, "structure": {"cell": {"a": 5.727, "c": 6.023}, "sites": [["La", "2d", "1/3", "2/3", 0.166], ["Pt", "6i", 0.1709, 0.8291, 0.6916], ["Al", "1a", 0, 0, 0]], "relaxed_in": "r²SCAN", "starting_structure": "a calculated one from the Alexandria database"}, "ground_state": {"method": "r²SCAN", "program": "dft", "energy_above_hull_meV_per_atom": 15, "magnetic_order": "none"}, "notes_on_the_results": {"notes": ["The free electrons' plasma energy is 3.71 eV (3.5 across c and 4.0 along c). The plasmon is given for light polarised along c, where the crystal conducts best. That polarisation's ε₁ first rises through zero at 0.44 eV, but with an ε₂ of 46 that is too damped to count as a plasmon. The lowest zero that is sharp, or has little loss, is the plasmon at 11.83 eV.", "Up to 8 eV, the mean ε₂ of the transitions between bands has local peaks of 47 at 0.7 eV and 27 at 1.8 eV. For light polarised along c, the ε₂ of the transitions between bands is already over 1 at 0.3 eV, the lowest energy that is looked at, so no onset is given. A clear window, in which it stays under 1 just above the plasmon, is looked for only where the plasmon lies under 5 eV.", "At 633 nm, by axis, ε is 6.1 + 31i across c and 9.3 + 15i along c. Depending on the polarisation, it reflects 58% across c and 44% along c, a contrast of 14 points.", "The absorption of a small sphere of it in water has no strong, clear peak between 0.5 and 5 eV, but rises to 60 μm² per μm³ by 5 eV. The sphere's plasmon needs ε₁ near −3.5 and a small ε₂.", "From 2.36 eV to 3.53 eV, ε₁ is negative for one polarisation and positive for another, and that is the widest of several such stretches. But to count as hyperbolic it has to be larger in size than ε₂ in both, and no such range is 0.05 eV wide. Within that stretch it comes nearest at 2.88 eV, where ε is −3.5 + 18i across c and 3.4 + 16i along c."]}, "run_times": {"this_property": ["r²SCAN single point with independent-particle optics (9 atoms, 448 k-points, 172 bands, k·p interpolation between the k-points): 2.4 min on 4 vCPUs (AMD EPYC)."]}}